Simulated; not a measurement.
{"material": "AlN with Ge on 6.25% of the cation sites and compensating vacancies on 2.08% of the cation sites, stress-free", "wanted": "its permittivity, stiffness and piezoelectric constants", "series": ["AlN with 3 X on cation sites and 1 cation vacancy, in a cell of 48 formula units, stress-free: the element X changes", "Wurtzites with 3 Ge on cation sites and 1 cation vacancy, in a cell of 48 formula units, stress-free: the host changes", "AlN with 3n Ge on cation sites and n cation vacancies, in a cell of 48 formula units, stress-free: the number n changes"], "method": "Plane-wave PAW DFT in our DFT code, at 0 K, in a neutral periodic cell of 48 formula units, Al44Ge3N48, with a smooth cutoff centred at 570 eV (510 in HSE06). Structures were searched with the learned potential PET-MAD, and relaxed on the forces of r²SCAN+rVV10. The cations are in one fixed quasi-random arrangement. Vacancies and guest anions are on the lowest sites that a search of the stress-free phase found. The cell's a and c are relaxed, and it keeps its hexagonal shape. Values in r²SCAN, PBEsol, LDA and HSE06 are each relaxed again in that functional, on its own lattice. Gaps are between the last filled and the first empty level on four k-points that include Γ, after a search for lower electronic states. Optical permittivities and Born charges are by perturbation theory, on k-points that our DFT code refines. The ions' harmonic response, the stiffness and the Berry phases are by finite differences on the k-point (¼, ¼, ¼), and in HSE06 on those four points.", "definitions": "Permittivities are relative and at fixed strain, stiffnesses are at fixed field, and piezoelectric constants are the proper ones. All are those of one domain, with no part from moving walls, hopping defects or a change of phase. Axis 3 is c, from a cation to the anion that it bonds along c, and the tensors are averaged about it. d33f = e33/C33 and e31f = e31 − e33·C13/C33 are a clamped film's, kt² = e33²/(e33² + ε₀·ε33·C33), and the sound speed is the longitudinal one at open circuit. The effective polar frequency is that at which one vibration with all the Born charges' strength would give the ions' part of the permittivity. The shifts are means along axis 3, for a field or a strain along it, and linearity is tested only there. Coordinations are Hoppe's effective ones.", "known_errors": ["Mean errors of r²SCAN+rVV10 against measurements at room temperature, with marks that were set beforehand: undoped wurtzites' stiffness, 5% on 15 values (mark 10%); undoped wurtzites' piezoelectric constants, 17% on 6 values (mark 20%); undoped wurtzites' static permittivity, 8% on 5 values (mark 15%); AlScN's stiffness, 5% on 14 values (mark 10%) and 8% on 6 changes with doping (mark 50%); AlScN's piezoelectric constants e, 10% on 11 values (mark 20%) and 22% on 2 changes with doping (mark 50%); AlScN's piezoelectric constants d, 13% on 7 values (mark 30%); d33 in wurtzite alloys other than AlScN, 57% on 4 values (mark 30%), which misses; their gain in d33, 37% on 6 changes with doping (mark 50%); AlN alloys' coupling, 36% on 7 values (mark 30%) and 65% on 2 changes with doping (mark 50%), which misses; AlN alloys' sound speed, 6% on 5 values (mark 7%) and 20% on 3 changes with doping (mark 50%); AlN alloys' static permittivity, 19% on 8 values (mark 20%); wurtzites' optical permittivity, 12% on 11 values (mark 10%) and 37% on 5 changes with doping (mark 50%), which misses.", "For AlN and its alloys alone, the sizes were off by these amounts: static permittivity −35 to +15% (9 values); constants e −13 to +24% (14 values); constants d −22 to +28% (9 values); coupling −4 to +94% (7 values); stiffness −16 to +14% (19 values); optical permittivity −6 to −3% (3 values).", "Most alloys' measured values are films' or resonators', and laboratories differ by up to about half, so that error may not all be the method's. Strained films, GaN's piezoelectric constants and hosts other than AlN, GaN and ZnO weren't checked against measurements.", "Against denser k-meshes, in three alloys, the semilocal permittivities, stiffnesses and e33 moved by 0.2% at most, and the shears' e by under 2%.", "In 8 polar cells VASP, along our DFT code's patterns of shifts, differed on average by 12.6% in the ions' part of ε33, 1.2% in e33 and 0.3% in C33.", "In 12 nitride alloys, the standard deviation between two or three quasi-random arrangements was 0 to 8% in e33, 1 to 12% in d33f and 0 to 5% in ε33."], "phases": {"wurtzite": {"static_permittivity_33": {"r²SCAN+rVV10": 9.9, "r²SCAN": 9.95, "PBEsol": 10.77, "LDA": 10.51, "HSE06": 10.0}, "static_permittivity_11": {"r²SCAN+rVV10": 7.94, "r²SCAN": 7.95, "PBEsol": 8.46, "LDA": 8.26, "HSE06": 7.88}, "optical_permittivity_33": {"r²SCAN+rVV10": 4.46, "r²SCAN": 4.44, "PBEsol": 4.86, "LDA": 4.76, "HSE06": 4.36}, "optical_permittivity_11": {"r²SCAN+rVV10": 4.27, "r²SCAN": 4.25, "PBEsol": 4.63, "LDA": 4.54, "HSE06": 4.19}, "e33_C_per_m2": {"r²SCAN+rVV10": 1.56, "r²SCAN": 1.51, "PBEsol": 1.65, "LDA": 1.71, "HSE06": 1.59}, "e31_C_per_m2": {"r²SCAN+rVV10": -0.64, "r²SCAN": -0.62, "PBEsol": -0.7, "LDA": -0.73, "HSE06": -0.66}, "e15_C_per_m2": {"r²SCAN+rVV10": -0.31, "r²SCAN": -0.3, "PBEsol": -0.34, "LDA": -0.36, "HSE06": -0.32}, "d33_pm_per_V": {"r²SCAN+rVV10": 5.6, "r²SCAN": 5.4, "PBEsol": 6.6, "LDA": 6.6, "HSE06": 5.8}, "d31_pm_per_V": {"r²SCAN+rVV10": -2.3, "r²SCAN": -2.3, "PBEsol": -2.8, "LDA": -2.8, "HSE06": -2.4}, "d15_pm_per_V": {"r²SCAN+rVV10": -2.7, "r²SCAN": -2.5, "PBEsol": -3.2, "LDA": -3.2, "HSE06": -2.7}, "d33f_pm_per_V": {"r²SCAN+rVV10": 4.25, "r²SCAN": 4.13, "PBEsol": 4.9, "LDA": 4.86, "HSE06": 4.38}, "e31f_C_per_m2": {"r²SCAN+rVV10": -1.09, "r²SCAN": -1.04, "PBEsol": -1.2, "LDA": -1.25, "HSE06": -1.12}, "thickness_coupling_kt2_percent": {"r²SCAN+rVV10": 7.0, "r²SCAN": 6.6, "PBEsol": 7.8, "LDA": 8.2, "HSE06": 7.3}, "C33_GPa": {"r²SCAN+rVV10": 367, "r²SCAN": 367, "PBEsol": 337, "LDA": 352, "HSE06": 363}, "C11_GPa": {"r²SCAN+rVV10": 388, "r²SCAN": 387, "PBEsol": 359, "LDA": 376, "HSE06": 387}, "C12_GPa": {"r²SCAN+rVV10": 133, "r²SCAN": 131, "PBEsol": 129, "LDA": 136, "HSE06": 134}, "C13_GPa": {"r²SCAN+rVV10": 104, "r²SCAN": 102, "PBEsol": 103, "LDA": 108, "HSE06": 106}, "C44_GPa": {"r²SCAN+rVV10": 117, "r²SCAN": 118, "PBEsol": 106, "LDA": 110, "HSE06": 118}, "sound_speed_along_c_km_per_s": {"r²SCAN+rVV10": 10.7, "r²SCAN": 10.69, "PBEsol": 10.33, "LDA": 10.47, "HSE06": 10.66}, "gap_eV": {"r²SCAN+rVV10": 3.14, "r²SCAN": 3.15, "PBEsol": 2.51, "LDA": 2.75, "HSE06": 3.98}, "lattice_constants_A": {"r²SCAN+rVV10": [3.109, 4.98], "r²SCAN": [3.112, 4.987], "PBEsol": [3.118, 4.99], "LDA": [3.094, 4.952], "HSE06": [3.11, 4.976]}, "what_explains_them_in_r²SCAN+rVV10": {"c_over_a": 1.602, "mean_u": 0.3828, "least_and_most_buckling_of_a_column_A": [0.3, 0.64], "volume_per_cation_site_A3": 20.84, "density_g_per_cm3": 3.449, "by_element": {"Al": {"coordination": 4.0, "bond_A": 1.887, "bader_charge_e": 2.5, "born_charge_11_33_e": [2.54, 2.7], "shift_against_N_pm_per_MV_per_cm": 0.24, "shift_against_N_pm_per_percent_of_strain": 0.99}, "Ge": {"coordination": 3.9, "bond_A": 1.867, "bader_charge_e": 2.08, "born_charge_11_33_e": [3.03, 3.19], "shift_against_N_pm_per_MV_per_cm": 0.23, "shift_against_N_pm_per_percent_of_strain": 0.67}, "N": {"coordination": 3.9, "bond_A": 1.886, "bader_charge_e": -2.42, "born_charge_11_33_e": [-2.52, -2.67]}}, "vacancies'_and_guest_anions'_sites": [{"what": "cation vacancy", "bonded_sites": ["N", "N", "N", "N"], "nearest_dopant_A": 3.1}], "effective_polar_frequency_11_33_per_cm": [663, 577], "ions'_part_of_the_permittivity_33": {"linear": 5.44, "between fields of ±1 MV/cm": 5.44}, "with_the_ions_clamped": {"e33_C_per_m2": -0.44, "C33_GPa": 470}, "ions'_part_of_e33_C_per_m2": {"linear": 2.0, "between strains of ±0.5%": 2.0}}}}, "changes": {"from": "AlN, stress-free", "the wurtzite phase's static permittivity along c": {"r²SCAN+rVV10": 0.75, "r²SCAN": 0.78, "PBEsol": 0.98, "LDA": 0.98, "HSE06": 0.85, "methods_agree_on_the_sign": "yes"}, "the wurtzite phase's e33, in C/m²": {"r²SCAN+rVV10": 0.05, "r²SCAN": 0.05, "PBEsol": 0.06, "LDA": 0.07, "HSE06": 0.06, "methods_agree_on_the_sign": "yes"}, "the wurtzite phase's d33 with its plane clamped, in pm/V": {"r²SCAN+rVV10": 0.33, "r²SCAN": 0.32, "PBEsol": 0.42, "LDA": 0.43, "HSE06": 0.36, "methods_agree_on_the_sign": "yes"}, "the wurtzite phase's thickness coupling kt², in %": {"r²SCAN+rVV10": 0.2, "r²SCAN": 0.2, "PBEsol": 0.2, "LDA": 0.3, "HSE06": 0.2, "methods_agree_on_the_sign": "yes"}, "the wurtzite phase's C33, in GPa": {"r²SCAN+rVV10": -17, "r²SCAN": -17, "PBEsol": -17, "LDA": -19, "HSE06": -18, "methods_agree_on_the_sign": "yes"}}, "r²SCAN+rVV10_structure_of_the_wurtzite_phase": {"cell_A": [[9.326, 0.0, 0.0], [0.0, 10.768, 0.0], [0.0, 0.0, 9.961]], "fractional_positions": {"Al": "0.9998 0.9993 0.9999; 0.1657 0.2501 0.0012; 0.9997 0.1664 0.2507; 0.1671 0.4172 0.2521; 0.9984 0.9998 0.5009; 0.1633 0.2505 0.5013; 0.9996 0.1655 0.7513; 0.1644 0.4160 0.7507; 0.0001 0.5010 0.0009; 0.1664 0.7497 0.9999; 0.0020 0.6672 0.2534; 0.1668 0.9162 0.2480; 0.0005 0.5025 0.4988; 0.1720 0.7464 0.4993; 0.9999 0.6675 0.7492; 0.1654 0.9148 0.7500; 0.3331 0.0001 0.0008; 0.5002 0.2475 0.0015; 0.3325 0.1657 0.2492; 0.4977 0.4161 0.2514; 0.5017 0.2498 0.4974; 0.3308 0.1674 0.7516; 0.3300 0.5011 0.0016; 0.5001 0.7497 0.9838; 0.3333 0.6667 0.2545; 0.4998 0.9164 0.2508; 0.3332 0.5033 0.4956; 0.3351 0.6698 0.7484; 0.5022 0.9143 0.7500; 0.6668 0.0003 0.0008; 0.8338 0.2500 0.0012; 0.6672 0.1657 0.2520; 0.8349 0.4167 0.2529; 0.6652 0.9993 0.5000; 0.8344 0.2501 0.5008; 0.6694 0.1656 0.7512; 0.8357 0.4159 0.7505; 0.6697 0.5010 0.9997; 0.8338 0.7496 0.9981; 0.8327 0.9179 0.2508; 0.6658 0.5011 0.4962; 0.8308 0.7498 0.4996; 0.6647 0.6698 0.7493; 0.8322 0.9158 0.7493", "Ge": "0.3375 0.9974 0.4986; 0.4997 0.4177 0.7499; 0.6644 0.6682 0.2550", "N": "0.9997 0.9997 0.1909; 0.1664 0.2499 0.1915; 0.9997 0.1654 0.4414; 0.1653 0.4139 0.4423; 0.9999 0.9996 0.6911; 0.1658 0.2496 0.6919; 0.9998 0.1662 0.9417; 0.1657 0.4158 0.9407; 0.0000 0.5007 0.1918; 0.1657 0.7514 0.1891; 0.9997 0.6698 0.4424; 0.1682 0.9184 0.4412; 0.0001 0.5004 0.6906; 0.1663 0.7500 0.6908; 0.9999 0.6667 0.9403; 0.1670 0.9172 0.9397; 0.3318 0.0001 0.1898; 0.5001 0.2497 0.1914; 0.3307 0.1674 0.4424; 0.4996 0.4148 0.4409; 0.3332 0.0014 0.6892; 0.4999 0.2515 0.6913; 0.3329 0.1676 0.9407; 0.5002 0.4163 0.9392; 0.3341 0.4980 0.1894; 0.5019 0.7491 0.1846; 0.3186 0.6582 0.4345; 0.4994 0.9346 0.4337; 0.3345 0.4976 0.6912; 0.5001 0.7504 0.7226; 0.3287 0.6639 0.9419; 0.4996 0.9221 0.9427; 0.6679 0.0003 0.1903; 0.8330 0.2507 0.1916; 0.6688 0.1686 0.4424; 0.8346 0.4151 0.4425; 0.6668 0.0016 0.6910; 0.8340 0.2500 0.6920; 0.6671 0.1678 0.9411; 0.8340 0.4161 0.9409; 0.6656 0.4999 0.1900; 0.8323 0.7500 0.1896; 0.6820 0.6585 0.4337; 0.8333 0.9172 0.4407; 0.6654 0.4982 0.6905; 0.8330 0.7494 0.6906; 0.6715 0.6636 0.9419; 0.8332 0.9166 0.9402"}}, "run_times": ["one phase's search with PET-MAD, and its r²SCAN+rVV10 relaxations in our DFT code, 2 runs (95 atoms): 496 to 774 s each on 8 vCPUs (AMD EPYC).", "r²SCAN+rVV10 relaxations and responses to fields and strains, for 1 phase, in our DFT code (95 atoms): 804 s on 16 vCPUs (AMD EPYC).", "the phases relaxed again in r²SCAN, in our DFT code, with steps from PET-MAD (95 atoms): 61 s on 8 vCPUs (AMD EPYC).", "r²SCAN relaxations and responses to fields and strains, for 1 phase, in our DFT code (95 atoms): 487 s on 16 vCPUs (AMD EPYC).", "the phases relaxed again in PBEsol, in our DFT code, with steps from PET-MAD (95 atoms): 38 s on 8 vCPUs (AMD EPYC).", "PBEsol relaxations and responses to fields and strains, for 1 phase, in our DFT code (95 atoms): 539 s on 16 vCPUs (AMD EPYC).", "the phases relaxed again in LDA, in our DFT code, with steps from PET-MAD (95 atoms): 38 s on 8 vCPUs (AMD EPYC).", "LDA relaxations and responses to fields and strains, for 1 phase, in our DFT code (95 atoms): 352 s on 16 vCPUs (AMD EPYC).", "HSE06 relaxations and responses to fields and strains, for 1 phase, in our DFT code (95 atoms): 113 s on one H200."]}